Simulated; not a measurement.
{"formula": "CsPbCl3", "space_group": "Pnma", "property": "refractive index and optical absorption", "method": {"name": "r²SCAN+rVV10 by independent particles, moved to HSE06's gap, without excitons, local fields, phonons or spin–orbit coupling", "program": "dft", "known_error": "In our tests on 54 crystals with direct gaps over 1.2 eV, it missed the refractive index measured below the gap by 3% on average, while Abbe numbers were about a quarter too high, and absorption near the edge was often only half the measured."}, "notes": ["If p, d or f levels of Pb form a band edge, spin–orbit coupling mixes them, which can shrink the spread between polarisations.", "The onsets share the error of HSE06's gap. In our tests on 56 compounds of Tl, Pb or Bi, HSE06 without spin–orbit coupling missed the measured gap by 0.5 eV on average, and was usually too wide.", "If this is a halide perovskite, its gap with the coupling is far too narrow: in our tests by 0.5 eV with germanium, and in static cubic cells by 1.1 to 2.1 with tin and 1.5 with lead.", "The remaining notes are on the crystal's structure and ground state.", "Without spin–orbit coupling, the gap in r²SCAN+rVV10 of a halide of Tl or Pb is typically about 10% too narrow.", "With spin–orbit coupling a gap in r²SCAN+rVV10 is usually too narrow, so it needn't be nearer the real one than the gap without."], "caution": "Some of these results are doubtful; see the notes after them.", "values": {"refractive_index_at_long_wavelengths": 1.91, "electronic_permittivity": 3.63, "refractive_index_at_589_nm": 1.98, "refractive_index_at_589_nm_by_polarisation": {"along a": 1.98, "along b": 2.0, "along c": 1.97}, "birefringence_at_long_wavelengths": 0.023, "birefringence_at_589_nm": 0.031, "abbe_number": 14, "onset_of_direct_absorption_at_1_per_μm_eV": 3.21, "onset_above_band_gap_eV": 0.08, "onset_of_direct_absorption_at_10_per_μm_eV": 3.92, "direct_absorption_at_589_nm_per_μm": 0, "efficiency_of_an_ideal_solar_cell_0.5_μm_thick_by_direct_absorption_percent": 2.7}, "structure": {"cell": {"a": 8.013, "b": 11.23, "c": 7.682}, "sites": [["Cs", "4c", 0.0592, 0.25, 0.4824], ["Pb", "4a", 0, 0, 0], ["Cl", "4c", 0.4925, 0.25, 0.5655], ["Cl", "8d", 0.2011, 0.5343, 0.6971]], "relaxed_in": "r²SCAN+rVV10", "starting_structure": "a calculated one from the Open Quantum Materials Database"}, "ground_state": {"method": "r²SCAN+rVV10", "program": "dft", "energy_above_hull_meV_per_atom": 10, "magnetic_order": "none"}, "notes_on_the_results": {"notes": ["Every transition is moved up by 0.40 eV, which makes the least direct gap 3.13 eV, as in HSE06. That is also its band gap.", "The transition across r²SCAN+rVV10's least direct gap, at Γ, is allowed: its Kane energy 2|p|²/m is 2.37 eV, as a mean over polarisations (0.00 along a, 0.00 along b and 7.1 along c). Another strong transition lies only 0.06 eV higher, and isn't counted.", "Some polarisation reaches 1 per μm at 3.16 eV, and at 3.30 eV all of them do, a spread of 0.15 eV. By axis, it is first reached at 3.30 eV along a, 3.21 eV along b and 3.16 eV along c.", "Up to 10 eV, the mean ε₂, smoothed, has peaks of 4.4 at 6.1 eV and 3.3 at 9.1 eV.", "Sunlight (AM1.5G) offers 1.2 mA/cm² above the band gap of 3.13 eV, of which a film 500 nm thick on a mirror, with no reflection at its front, absorbs 1.1. With only the radiative loss of a perfect absorber with that gap, a film's efficiency would be 2.7%.", "Spin–orbit coupling, which is left out, narrows the least direct gap by 1.17 eV, and may move the onsets by as much. The absorption at 589 nm could then be much stronger. The Abbe number would be lower, with the edge so near to blue light. A solar cell's efficiency could be far from this one."]}, "run_times": {"this_property": ["HSE06 single point with band energies (20 atoms, 18 k-points, bands at 3 k-points): 44 s on 32 vCPUs (AMD EPYC).", "r²SCAN+rVV10 single point with independent-particle optics, 2 runs (20 atoms, 24 k-points): 51 s (1 k-point for the optics, 48 empty bands) and 11 min (118 empty bands) on 4 vCPUs (AMD EPYC).", "Together these used 73 vCPU-minutes."]}}